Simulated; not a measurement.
{"formula": "Sc5Ru4Zn", "space_group": "P4/mmm", "property": "Bader charges", "method": {"name": "r²SCAN, with Bader's analysis of the density", "program": "our DFT code", "known_error": "In our tests on over 100 crystals, our DFT code's and VASP's mean charges of an element differed by 0.01 e in the median, and by about 0.3 e at most, in perchlorates, where our DFT code's match a calculation with all the electrons."}, "notes": ["Sites are numbered by element in the order of the structure's list, and are given only where an element's atoms differ by 0.05 e or more.", "A Bader charge is not an oxidation state: in a salt it's usually smaller, and in an alloy it also counts how the atoms share the space.", "Our own script averages the atoms' charges, and gives any maximum of the density on a bond between two like atoms of a non-metal or metalloid to those atoms.", "Electrons between the atoms, as in an electride, count as an atom's unless the density has a maximum there."], "structure": {"cell": {"a": 3.224, "c": 16.14}, "sites": [["Sc", "1a", 0, 0, 0], ["Sc", "2g", 0, 0, 0.1952], ["Sc", "2g", 0, 0, 0.3878], ["Ru", "2h", 0.5, 0.5, 0.0992], ["Ru", "2h", 0.5, 0.5, 0.2986], ["Zn", "1d", 0.5, 0.5, 0.5]], "relaxed_in": "r²SCAN", "starting_structure": "a calculated one from the Open Quantum Materials Database"}, "values": {"mean_charges_e": {"Sc": 1.48, "Ru": -1.59, "Zn": -1.03}, "charges_of_unlike_sites_e": {"Ru1": -1.53, "Ru2": -1.65}, "mean_basin_volumes_Å3": {"Sc": 10.4, "Ru": 23.3, "Zn": 22.5}}, "ground_state": {"method": "r²SCAN", "program": "our DFT code", "energy_above_hull_meV_per_atom": 18, "magnetic_order": "none"}, "run_times": {"this_property": ["Our DFT code, r²SCAN single point with Bader charges (10 atoms, 512 k-points): 23 s on 4 vCPUs (AMD EPYC)."]}}